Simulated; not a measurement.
{"series": "Permittivity and gap: rutile TiO₂ with 1 Sn for Ti in 8 formula units, as a (hkl) film at −2% biaxial strain", "what_changes": "the film's plane", "about": "These values are gathered from the members' own records, and the series may have further members that aren't given here. A pair of members is compared in the methods that have both. The methods disagree on it if two put it in opposite orders, each by more than any stated margin, and it's otherwise too close to tell if one is within that margin. Signs are counted likewise. A percentage is null where the mean size is within the margin. Agreement between methods doesn't show that they're right.", "quantities": [{"quantity": "1000 over the static permittivity normal to the film", "methods_and_checks": ["DFT in VASP at 0 K, in small ordered cells, from structures that the learned potential PET-MAD proposed. Each functional has its own relaxations. A ferroelectric cell's permittivity is that of one frozen domain. So a dopant or strain that makes it more polar can lower it here, and yet raise it at room temperature, by bringing the Curie point nearer. No such permittivity has a check against measurements. Of the checks against measurements that bear on such cells, r²SCAN+rVV10 passed 1 and missed 4, as the members' records say. It missed the check of changes with doping and alloying. A doped cell is one arrangement in one shape of cell, either of which can decide the sign of a change. Undoped rutile TiO₂ is much too soft here. Its permittivity in r²SCAN+rVV10 is about 270 along a and 440 along c, against a measured 90 and 167 at room temperature, and 115 and 251 at 4 K (Samara and Peercy). So it probably turns polar too readily with strain or dopants. In PBEsol even the stress-free crystal distorts, by its vibration at (½, ½, ¼), which the real one doesn't."], "members": [{"note": "Its own record lists a doubt.", "r²SCAN+rVV10": 4.6, "LDA": 6.4}, {"note": "Its own record lists a doubt.", "r²SCAN+rVV10": 11.2, "PBEsol": 13.0, "LDA": 10.2}]}, {"quantity": "1000 over the mean static permittivity", "methods_and_checks": ["DFT in VASP at 0 K, in small ordered cells, from structures that the learned potential PET-MAD proposed. Each functional has its own relaxations. A ferroelectric cell's permittivity is that of one frozen domain. So a dopant or strain that makes it more polar can lower it here, and yet raise it at room temperature, by bringing the Curie point nearer. No such permittivity has a check against measurements. Of the checks against measurements that bear on such cells, r²SCAN+rVV10 passed 1 and missed 4, as the members' records say. It missed the check of changes with doping and alloying. A doped cell is one arrangement in one shape of cell, either of which can decide the sign of a change. Undoped rutile TiO₂ is much too soft here. Its permittivity in r²SCAN+rVV10 is about 270 along a and 440 along c, against a measured 90 and 167 at room temperature, and 115 and 251 at 4 K (Samara and Peercy). So it probably turns polar too readily with strain or dopants. In PBEsol even the stress-free crystal distorts, by its vibration at (½, ½, ¼), which the real one doesn't."], "members": [{"note": "Its own record lists a doubt.", "LDA": 5.3}, {"note": "Its own record lists a doubt.", "r²SCAN+rVV10": 13.8, "PBEsol": 13.2, "LDA": 13.6}]}, {"quantity": "the permittivity between fields of ±1 MV/cm normal to the film", "methods_and_checks": ["DFT in VASP at 0 K, in small ordered cells, from structures that the learned potential PET-MAD proposed. Each functional has its own relaxations. Of the checks against measurements that bear on such cells, r²SCAN+rVV10 passed none and missed 1, as the members' records say. A doped cell is one arrangement in one shape of cell, either of which can decide the sign of a change."], "members": [{"note": "Its own record lists a doubt.", "r²SCAN+rVV10": 166.0, "PBEsol": 214.0, "LDA": 140.0}, {"note": "Its own record lists a doubt.", "r²SCAN+rVV10": 116.0, "PBEsol": 85.3, "LDA": 272.0}]}, {"quantity": "the gap, in eV", "methods_and_checks": ["DFT in VASP at 0 K, in small ordered cells, from structures that the learned potential PET-MAD proposed. Each functional has its own relaxations, but for the hybrids and any G₀W₀, which are on the r²SCAN+rVV10 structures. Of the checks against measurements that bear on such cells, HSE06 passed 1 and missed none, as the members' records say. A doped cell is one arrangement in one shape of cell, either of which can decide the sign of a change."], "members": [{"note": "Its own record lists a doubt.", "r²SCAN+rVV10": 2.32, "PBEsol": 1.93, "LDA": 1.92, "HSE06": 3.58, "dielectric-dependent hybrid": 3.22}, {"note": "Its own record lists a doubt.", "r²SCAN+rVV10": 2.36, "PBEsol": 1.99, "LDA": 1.94, "HSE06": 3.6, "dielectric-dependent hybrid": 3.33}]}]}